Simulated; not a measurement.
{"formula": "Co5Ga3", "space_group": "Cmmm", "property": "magnetocrystalline anisotropy and orbital moments", "method": {"name": "r²SCAN with spin–orbit coupling, in the projected form, by second variation, summed by tetrahedra, without the spins' canting", "program": "dft", "known_error": "On 20 ferromagnetic metals in our tests, given their measured structures and orders, it had the measured easy direction for 16 and the anisotropy constant within a factor of two for 10, but another order can reverse its sign. r²SCAN has no unique form for spins that can tilt. On 60 random magnets with small cells, in the DFT code but with smearing, older PAW data and coarser k-meshes, the spin–orbit part in its multicollinear form, which we trust less, differed from the projected form's by a median of 21%, and had the other sign for 6."}, "notes": ["The anisotropy is for 0 K, and includes the dipolar energy. We haven't tested the orbital moments against measurements.", "An element's sites are numbered as they come in the structure.", "The remaining notes are on the crystal's structure and ground state.", "r²SCAN puts the magnetic metals Cr, Fe and Co too low in energy beside many of their compounds, so one that has been made can seem unstable, most of all where that element is among its competing phases.", "r²SCAN can give a metal moments that are too large, or that the real one lacks, and can choose the wrong order."], "caution": "Some of these results are doubtful; see the notes after them.", "structure": {"cell": {"a": 5.695, "b": 8.074, "c": 4.028}, "sites": [["Co", "2a", 0, 0, 0], ["Co", "4e", 0.25, 0.25, 0], ["Co", "4h", 0.2449, 0, 0.5], ["Ga", "2b", 0.5, 0, 0], ["Ga", "4j", 0, 0.2472, 0.5]], "relaxed_in": "r²SCAN", "starting_structure": "a calculated one from the Alexandria database"}, "values": {"anisotropy_constant_MJ_per_m3": 0.021, "anisotropy_energy_meV_per_magnetic_atom": 0.0024, "easy_axis": "a", "hard_axis": "b", "direction_is_clear_of_the_k_point_error": false, "spin_magnetisation_T": 0.76, "orbital_moments_μB": {"spins along a": {"Co1": 0.071, "Co2": 0.033, "Co3": 0.033}, "spins along c": {"Co1": 0.07, "Co2": 0.031, "Co3": 0.029}}}, "ground_state": {"method": "r²SCAN", "program": "dft", "energy_above_hull_meV_per_atom": 4, "magnetic_order": "ferromagnetic"}, "notes_on_the_results": {"notes": ["Spin–orbit coupling is added to the collinear state by second variation. In r²SCAN the spin moments within atomic spheres are Co1 2.19, Co2 1.10, Co3 1.18, Ga1 −0.04, Ga2 −0.04 μB.", "The easiest direction comes out as a. Spins along c cost 0.0024 meV per magnetic atom more, and along b, the hardest, 0.0061. The barrier between the first two is K = 0.0207 MJ/m³, to within about 0.0271 from the k-points and how they are summed. K is too near its error, so which direction is easier isn't settled.", "In meV per magnetic atom, the energy along c less that along a is made of −0.0020 from spin–orbit coupling in second variation with smearing, +0.0063 from removing the smearing and −0.0019 from the dipolar fields between the atoms (without a sample's shape). Half the change in each element's spin–orbit energy is Co +0.0018, Ga −0.0029. That splits what two elements cause together equally between them, and would add up to the first part if second order were exact. Here the shares add up to −0.0011, which is far from it, so they are at best a rough guide to which element causes the anisotropy.", "Orbital moments are means over a site's atoms, projected on orthogonalised (Löwdin) atomic orbitals, in second variation, and positive where parallel to the atom's spin.", "The anisotropy field 2|K|/M would be 0.068 T and the hardness 0.21, but no field, magnetic hardness or energy product is given as a value, since K's sign isn't settled.", "The dipolar part is summed over the spin density of the run without spin–orbit coupling. It leaves out each atom's field on itself, taking an atom to be all the points that lie nearest to it. With touching spheres as the atoms, it would be −0.0020 meV per magnetic atom, in place of −0.0019.", "In its projected form, r²SCAN sees the spin density only along the direction that is being tested, so a tilt of the spins away from that direction has no exchange field. Symmetry lets the spins cant when they lie along some of these directions. The projected form leaves out the energy of that canting, which can exceed the whole anisotropy, and reverse its sign.", "The finest k-mesh has 4,096 points. The directions' energies are summed on it by tetrahedra, which have no smearing but converge more slowly with the k-mesh. The density, the spin and orbital moments and the elements' shares have a Gaussian smearing of 0.1 eV. The PAW data and the cutoff, of 561 eV, are the defaults of the DFT code."]}, "run_times": {"this_property": ["r²SCAN single point (8 atoms, 512 k-points, spin-polarised): 60 s on 4 vCPUs (Intel Xeon).", "NumPy and SciPy, dipolar sum over the spin density: 8 s on 4 vCPUs (Intel Xeon).", "r²SCAN single point with force-theorem magnetic anisotropy, continued from the converged state (8 atoms, 512 k-points, 4,096-point k-mesh for the non-self-consistent bands, spin-polarised): 11 min on 4 vCPUs (Intel Xeon).", "Together these used 47 vCPU-minutes."]}}